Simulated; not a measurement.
{"formula": "C2H8FN4O4P", "space_group": "Cc", "property": "effective masses", "method": {"name": "r²SCAN+rVV10 without spin–orbit coupling or phonons, as the bare bands' conductivity masses, averaged over each edge's carriers at 300 K", "program": "The DFT code and BoltzTraP2 26.3.1"}, "notes": ["A carrier's mass is the harmonic mean over directions.", "The distance to the next band is the least at one k-point, among the states within 0.1 eV of the edge.", "Values are capped at 50 mₑ. A heavier mass is only rough, and the interpolation's noise can make it far too light.", "Coordinates of k are in the reciprocal axes of the conventional cell.", "The remaining notes are on the crystal's structure and ground state.", "In a crystal of molecules, the gap in r²SCAN+rVV10 was typically 35 to 45% narrower than by G₀W₀ in our tests."], "structure": {"cell": {"a": 6.613, "b": 6.873, "c": 15.963, "beta": 98.7}, "sites": [["C", "4a", 0, 0.0337, 0], ["C", "4a", 0.2485, 0.4425, 0.0896], ["H", "4a", 0.068, 0.0844, 0.6174], ["H", "4a", 0.0854, 0.3317, 0.1736], ["H", "4a", 0.2443, 0.0647, 0.9372], ["H", "4a", 0.2128, 0.4055, 0.446], ["H", "4a", 0.3068, 0.0113, 0.5401], ["H", "4a", 0.3514, 0.2934, 0.2007], ["H", "4a", 0.4092, 0.3526, 0.3842], ["H", "4a", 0.4786, 0.043, 0.3213], ["P", "4a", 0.289, 0.2106, 0.7728], ["O", "4a", 0.0919, 0.2797, 0.7979], ["O", "4a", 0.1003, 0.4943, 0.5407], ["O", "4a", 0.2916, 0.1417, 0.6845], ["O", "4a", 0.3898, 0.0625, 0.8417], ["N", "4a", 0.1963, 0.0342, 0.9931], ["N", "4a", 0.2302, 0.3457, 0.1605], ["N", "4a", 0.3616, 0.4031, 0.4375], ["N", "4a", 0.4479, 0.4656, 0.0736], ["F", "4a", 0.4479, 0.3832, 0.7876]], "relaxed_in": "r²SCAN+rVV10", "starting_structure": "a measured one from the Crystallography Open Database"}, "values": {"electron_mass_mₑ": 5.1, "electron_masses_by_direction_mₑ": {"along a": 2.0, "along b": 12, "normal to the ab plane": "over 50"}, "electron_density_of_states_mass_mₑ": 13, "effective_density_of_conduction_states_at_300_K_per_cm3": 1.1e+21, "conduction_bottom_at": "zone-boundary point k = (0.5, 0.5, 0)", "distance_to_the_next_conduction_band_eV": 0.0, "hole_mass_mₑ": 14, "hole_masses_by_direction_mₑ": {"along b": 8.5, "along a": 10, "normal to the ab plane": "over 50"}, "hole_density_of_states_mass_mₑ": 20, "effective_density_of_valence_states_at_300_K_per_cm3": 2.2e+21, "valence_top_at": "zone-boundary point k = (0.5, 0.5, 0)", "distance_to_the_next_valence_band_eV": 0.0}, "ground_state": {"method": "r²SCAN+rVV10", "program": "dft", "energy_above_hull_meV_per_atom": 28, "magnetic_order": "none"}, "notes_on_the_results": {"notes": ["Electrons, whose edge lies at the zone-boundary point k = (0.5, 0.5, 0): 2.04 mₑ along a, 12.0 along b and 64 normal to the ab plane, with a harmonic mean of 5.09. Their density-of-states mass, with all bands and valleys, is 12.6 mₑ. At the edge's own wavevector, the next band lies 0.04 eV higher. Among the states within 0.1 eV of the edge, that vertical distance falls to zero.", "Holes, whose edge lies at the zone-boundary point k = (0.5, 0.5, 0): 8.47 mₑ along b, 10.4 along a and 750 normal to the ab plane, with a harmonic mean of 13.9. Their density-of-states mass, with all bands and valleys, is 19.5 mₑ. At the edge's own wavevector, the next band lies 0.09 eV lower. Among the states within 0.1 eV of the edge, that vertical distance falls to zero."], "on_the_method": {"known_error": "We have no test on crystals of molecules or on bands as narrow as its electrons' and holes', whose masses depend strongly on the functional, and whose real carriers often hop as small polarons."}}, "run_times": {"this_property": ["r²SCAN+rVV10 single point with band energies, 6 runs (40 atoms, 32 k-points): from 8 s (bands at 1 k-point) to 77 s (bands at 320 k-points) on 16 vCPUs (AMD EPYC), summing to 4.4 min.", "BoltzTraP2, band interpolation and Boltzmann transport (40 atoms, 9 bands, 456 irreducible k-points): 5 s on 4 vCPUs (Intel Xeon).", "Together these used 71 vCPU-minutes."]}}